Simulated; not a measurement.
{"formula": "Fe2As", "space_group": "P4/nmm", "property": "sound speeds, the Debye temperature, and rough estimates of the thermal conductivity", "method": {"name": "Christoffel's equation for sound, starting from the crystal as relaxed in rVV10", "program": "VASP 6.6.1", "run_in": "rVV10", "by_quantity": ["Debye temperature, longitudinal speed of sound, transverse speed of sound: rVV10, from the elastic constants"], "in_general": "The elastic constants, from strained cells in the ground state's own method, give the speeds and the Debye temperature. Cahill's model gives the conductivity of a glass, and Slack's formula a rough one for the crystal, with no scattering calculated and the anharmonicity guessed from Poisson's ratio. In our test on 51 measured crystals, with r²SCAN's elastic constants, Slack's was typically off by a factor of 2.6, either way. The ground state's own program gives the stresses. Our own scripts fit the elastic constants to them, and apply the published formulas."}, "structure": {"origin_choice": 2, "cell": {"a": 3.71, "c": 5.79}, "sites": [["Fe", "2a", 0.75, 0.25, 0], ["Fe", "2c", 0.25, 0.25, 0.3052], ["As", "2c", 0.25, 0.25, 0.7284]], "relaxed_in": "rVV10", "starting_structure": "a measured one from the Crystallography Open Database"}, "values": {"longitudinal_sound_speed_of_a_polycrystal_in_km/s": 4.82, "shear_sound_speed_of_a_polycrystal_in_km/s": 2.13, "Debye_mean_of_the_sound_speeds_in_km/s": 2.37, "highest_sound_speed_in_any_direction_in_km/s": 6.06, "lowest_sound_speed_in_any_direction_in_km/s": 1.71, "acoustic_impedance_of_a_polycrystal_in_MRayl": 37.5, "Debye_temperature_from_the_elastic_constants_in_K": 298, "least_lattice_thermal_conductivity_at_300_K_by_Cahill's_model_in_W/(m_K)": 0.82, "lattice_thermal_conductivity_at_300_K_by_Slack's_formula_in_W/(m_K)": null}, "notes_on_the_results": {"notes": ["Sound, from the elastic constants by VASP's rVV10: in a polycrystal 4.82 km/s lengthwise and 2.13 in shear, from a bulk modulus of 134 GPa, a shear modulus of 35.2 GPa and a density of 7.78 g/cm³. Its acoustic impedance is 37.5 MRayl.", "The three waves' speeds in km/s are 4.71, 2.26 and 1.71 along a; 6.06, 1.71 and 1.71 along c. Over all directions they range from 1.71 to 6.06.", "Debye temperature: 298 K, from a mean speed of 2.37 km/s, which is over the single crystal's directions and weights the slowest waves most.", "Cahill's model gives 0.82 W/(m K) at 300 K for the conductivity that its lattice would have as a glass, which is roughly the least that it could have.", "In rVV10 it is a metal, whose electrons carry and scatter heat, so Slack's estimate is left out."]}, "run_times": {"this_calculation": ["The learned potential PET-OMat, finite-difference Hessian to precondition DFT's relaxation, 5 runs (6 atoms): 7 to 9 s each on 4 vCPUs (Intel Xeon), summing to 38 s.", "VASP, rVV10 relaxation in a fixed cell for the elastic constants, 5 runs (6 atoms, 3,888 k-points, spin-polarised): from 23 min (3 steps) to 3.9 h (4 steps) on 16 vCPUs, summing to 9.6 h.", "Together these used 154 vCPU-hours."]}}